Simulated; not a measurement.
{"formula": "BaCa2Al", "space_group": "P4/mmm", "property": "optical response and colour of a metal", "method": {"name": "r²SCAN", "program": "dft", "known_error": "In our tests on 21 metals, its reflectance near 633 nm missed the measured one by 4 percentage points in the median, but by 19 to 28 in copper, TiN and AuAl₂, and in an earlier test by 38 in VN."}, "notes": ["The spectrum is that of independent particles, without local fields or spin–orbit coupling. The free electrons' damping isn't calculated, but taken as 0.1 eV. The transitions between bands are smeared by 0.1 eV, and their lifetimes, which would smooth peaks and dips, are left out.", "A reflectance is a flat surface's at normal incidence, and the colour is that of its mirror reflection in daylight. They and ε are means over polarisations. The film is free-standing and has that mean ε, and the sunlight is AM1.5G. The sphere is far smaller than the wavelength, and a value for a range is a mean over photon energy.", "These are the figures of the magnetic order that is given, and can change much with that order. The plasma energy and colour can be far off if the moments are false.", "The lowest plasmon is taken as the first energy at which ε₁ rises through zero with an ε₂ under 2, or under 5 if that zero is sharp. The strongest peak of energy loss can lie far higher. Over 8 eV ε₁ often grazes zero, so the plasmon can be many eV wide, and another zero could have counted. Its energy hasn't been tested against measurement."], "caution": "The crystal's structure or ground state is in some doubt; see the notes after the results.", "structure": {"cell": {"a": 3.835, "c": 10.488}, "sites": [["Ba", "1a", 0, 0, 0], ["Ca", "2h", 0.5, 0.5, 0.3278], ["Al", "1b", 0, 0, 0.5]], "relaxed_in": "r²SCAN", "starting_structure": "a calculated one from the Alexandria database"}, "values": {"unscreened_plasma_energy_of_free_electrons_eV": 3.27, "least_unscreened_plasma_energy_over_polarisations_eV": 1.12, "polarisation_of_plasmon_and_onset": "across c", "lowest_plasmon_eV": 8.8, "interband_onset_eV": null, "reflectance_percent": {"450 nm": 52, "550 nm": 53, "633 nm": 57, "650 nm": 58}, "permittivity_at_633_nm": {"ε1": -5.0, "ε2": 10}, "interband_ε2": {"0.5 eV": 33, "0.75 eV": 47, "1 eV": 24, "1.25 eV": 19, "1.5 eV": 15, "2 eV": 9.9, "3 eV": 5.0, "5 eV": 2.3}, "plasmonic_quality_−ε1/ε2_at_633_nm": 0.49, "colour_CIELAB": {"L*": 78, "a*": 2, "b*": 2, "C*": 3}, "sunlight_absorbed_by_an_opaque_piece_percent": 41, "daylight_through_a_10_nm_film_percent": 42, "width_of_hyperbolic_range_eV": 0.14, "absorption_of_a_small_sphere_in_water_um2_per_um3": {"400 to 700 nm": 36, "700 to 1350 nm": 7.9}, "mean_interband_ε2_from_800_to_2500_nm": 28}, "ground_state": {"method": "r²SCAN", "program": "dft", "energy_above_hull_meV_per_atom": 85, "magnetic_order": "antiferromagnetic"}, "notes_on_the_results": {"notes": ["The free electrons' plasma energy is 3.27 eV (3.9 across c and 1.1 along c). The plasmon is given for light polarised across c, where the crystal conducts best. With the transitions between bands, the lowest plasmon lies at 8.80 eV, where that polarisation's ε₁ rises through zero and ε₂, with the free electrons' part, is 0.30.", "Up to 8 eV, the mean ε₂ of the transitions between bands has a local peak of 48 at 0.7 eV. For light polarised across c, the ε₂ of the transitions between bands is already over 1 at 0.3 eV, the lowest energy that is looked at, so no onset is given. A clear window, in which it stays under 1 just above the plasmon, is looked for only where the plasmon lies under 5 eV.", "At 633 nm, by axis, ε is −7.0 + 8.7i across c and −1.1 + 13i along c. Depending on the polarisation, it reflects 62% across c and 49% along c, a contrast of 13 points.", "Between 0.5 and 5 eV, a small sphere of it in water absorbs with its most prominent peak at 4.11 eV, where its cross-section for each volume is 125 μm² per μm³ and ε is −2.7 + 2.9i for the polarisation that absorbs most. The sphere's plasmon needs ε₁ near −3.5 and a small ε₂.", "From 0.3 eV, the lowest energy that is looked at, to 0.44 eV the crystal is hyperbolic: ε₁ is negative for one polarisation and positive for another, and in both larger in size than ε₂. The loss matters least at 0.32 eV, where ε is −124 + 76i across c and 43 + 30i along c. Its upper end is set by the positive ε₁, and just beyond it ε is 45 + 46i along c.", "The remaining notes are on the crystal's structure and ground state.", "DFT often gives a metal weak moments that the real one lacks, so this one's may not be real."]}, "run_times": {"this_property": ["r²SCAN single point with independent-particle optics (8 atoms, 676 k-points, 338-point k-mesh for the optics, 146 bands, k·p interpolation between the k-points, spin-polarised): 1.9 min on 16 vCPUs (Intel Xeon)."]}}